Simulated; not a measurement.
{"formula": "Y2MnAlC", "space_group": "P4/mmm", "property": "magnetic ordering temperature, exchange couplings and magnons", "method": {"name": "r²SCAN linear response, with a classical Monte Carlo", "program": "The DFT code and UppASD 6.0.2"}, "notes": ["The spins are turned slightly, with all the electrons free to relax, and the energy is mapped on E = −Σ J e·e over pairs of unit vectors, so a positive J favours parallel spins.", "The Curie–Weiss temperature is much rougher than an ordering temperature, and can have the wrong sign where couplings compete.", "A coupling's neighbours are the number of such pairs that an atom of its first site has, on average.", "The remaining notes are on the crystal's structure and ground state.", "r²SCAN can give a metal moments that are too large, or that the real one lacks, and can choose the wrong order."], "caution": "Some of these results are doubtful; see the notes after them.", "structure": {"cell": {"a": 4.949, "c": 3.959}, "sites": [["Y", "2e", 0, 0.5, 0.5], ["Mn", "1a", 0, 0, 0], ["Al", "1c", 0.5, 0.5, 0], ["C", "1b", 0, 0, 0.5]], "relaxed_in": "r²SCAN", "starting_structure": "a calculated one from the Open Quantum Materials Database"}, "values": {"neel_temperature_K": 610, "mean_field_temperature_K": 1110, "curie_weiss_temperature_K": -791, "model_keeps_the_order": true, "magnon_bandwidth_meV": 243, "fastest_magnon_speed_km_per_s": 96, "mean_spins_with_what_they_induce_μB": {"Mn": 3.15}, "chief_couplings": [{"pair": "Mn–Mn", "distance_Å": 3.96, "neighbours": 2, "spins": "opposed", "J_meV": -87.8}, {"pair": "Mn–Mn", "distance_Å": 4.95, "neighbours": 4, "spins": "parallel", "J_meV": 23.2}, {"pair": "Mn–Mn", "distance_Å": 6.34, "neighbours": 8, "spins": "opposed", "J_meV": -7.8}, {"pair": "Mn–Mn", "distance_Å": 7.0, "neighbours": 4, "spins": "parallel", "J_meV": -7.4}, {"pair": "Mn–Mn", "distance_Å": 8.04, "neighbours": 8, "spins": "opposed", "J_meV": -3.5}, {"pair": "Mn–Mn", "distance_Å": 11.07, "neighbours": 8, "spins": "parallel", "J_meV": -3.8}]}, "ground_state": {"method": "r²SCAN", "program": "dft", "energy_above_hull_meV_per_atom": 13, "magnetic_order": "antiferromagnetic"}, "notes_on_the_results": {"notes": ["In this calculation it is a metal.", "All of one atom's couplings add up to: Mn +288 meV. In such a sum each counts as positive where it favours this order. The model fades them out between 12 and 24 Å, and each sum is of the faded ones, though the chief couplings are given whole. In the model, parallel spins lie 246 meV per spin above this order, with the structure held.", "In the model this order is stable against every small turn, so no spiral, canting or other order lies lower.", "The magnons are from linear spin-wave theory without anisotropy. The long waves' speed in the slowest direction couldn't be settled. The higher magnons would be broadened by the electrons' spin flips.", "The response is on a k-mesh of 500 points, with a smearing of 0.1 eV.", "A metal's distant couplings converge slowly. In our test on 142 metals of up to 16 atoms, by the force theorem, a k-mesh 1.5 times as fine, with the couplings faded out by 36 Å, changed the mean-field temperature by a median 1%. It changed those stiffnesses and magnon speeds that we would give as values by a median 3%, and one in ten by over 14%, and it reversed the order's stability against small turns in 9 of the metals."]}, "run_times": {"this_property": ["r²SCAN single point (10 atoms, 72 k-points, spin-polarised, light settings): 7 s on 4 vCPUs (AMD EPYC).", "r²SCAN single point with exchange couplings (10 atoms, 500 k-points, spin-polarised): 12 min on 4 vCPUs (Intel Xeon).", "UppASD, classical Heisenberg Monte Carlo temperature scan with the model's ground state and spin waves (2 spins and 592 couplings per cell, supercells of some thousands of spins): 4.1 min on 2 vCPUs (AMD EPYC).", "Together these used 57 vCPU-minutes."]}}